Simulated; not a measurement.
{"formula": "Bi4Cu3V2O14", "space_group": "P-1", "property": "relaxed structure and formation energy", "method": {"name": "r²SCAN", "program": "dft", "known_error": "On oxides and halides in our tests, it missed measured formation enthalpies by 0.07 eV per atom and volumes by 1% on average. Its competing phases and elements may have used any of our builds. Put on one zero, their energies agreed within 0.13 meV per atom in nine of ten, but about one magnetic run in fifty ended in another state."}, "notes": ["The values with spin–orbit coupling rest on a further run, with no atom moved and the spins started along c. All the others leave it out. In our tests on four compounds of Pb, formation energies lay 0.12 eV per atom below measured enthalpies on average without the coupling, and 0.03 below with it.", "The hull is built from a list of measured and predicted phases of these elements, in the same method. Most of those were relaxed by a learned potential and then loosely by DFT, which in a few left the potential's cell as it was.", "In our tests the cohesive energies of 22 transition metals missed by 0.4 eV per atom on average, and a compound carries its elements' errors in proportion.", "Without spin–orbit coupling, which lowers free atoms of Tl, Pb, Bi and Po, the cohesive energy is too high.", "A label such as Bi1 counts that element's sites, in the structure's order.", "Our list of phases has no other structure of this formula, so none was compared.", "r²SCAN binds monovalent Cu in oxides too weakly against divalent Cu and the metal, by about 0.1 eV for each Cu atom in our test against measurement. So it makes Cu₂O unstable against CuO and Cu, though the real one is stable.", "Its gap is called direct or indirect in the zone of the magnetic cell, which is twice as large as the crystal's primitive cell and folds its bands.", "r²SCAN can choose the wrong magnetic order, or give one to a crystal that really has none."], "caution": "Some of these results are doubtful; see the notes after them.", "structure": {"cell": {"a": 5.307, "b": 7.96, "c": 8.068, "alpha": 74.55, "beta": 89.72, "gamma": 70.67}, "sites": [["Bi", "2i", 0.1118, 0.7945, 0.6987], ["Bi", "2i", 0.4333, 0.1543, 0.639], ["Cu", "1a", 0, 0, 0], ["Cu", "2i", 0.3605, 0.2225, 0.0202], ["V", "2i", 0.255, 0.5722, 0.2487], ["O", "2i", 0.0082, 0.3431, 0.9035], ["O", "2i", 0.194, 0.6847, 0.4058], ["O", "2i", 0.2201, 0.0463, 0.1661], ["O", "2i", 0.2474, 0.9989, 0.5045], ["O", "2i", 0.2922, 0.9251, 0.8581], ["O", "2i", 0.3374, 0.3346, 0.3334], ["O", "2i", 0.4715, 0.3904, 0.8456]], "relaxed_in": "r²SCAN", "before_relaxation": {"source": "a measured one from the Crystallography Open Database", "space_group": "P-1", "cell": {"a": 5.317, "b": 7.916, "c": 8.095, "alpha": 74.58, "beta": 89.38, "gamma": 70.39}, "sites": [["Bi", "2i", 0.1079, 0.7954, 0.6994], ["Bi", "2i", 0.4249, 0.154, 0.6397], ["Cu", "1a", 0, 0, 0], ["Cu", "2i", 0.3625, 0.2236, 0.0257], ["V", "2i", 0.2506, 0.5715, 0.2456], ["O", "2i", 0.001, 0.337, 0.9132], ["O", "2i", 0.181, 0.6787, 0.4045], ["O", "2i", 0.2261, 0.0437, 0.1669], ["O", "2i", 0.2474, 0.9975, 0.5043], ["O", "2i", 0.2904, 0.9304, 0.8512], ["O", "2i", 0.33, 0.3292, 0.325], ["O", "2i", 0.474, 0.3906, 0.8452]]}}, "values": {"formation_energy_eV_per_atom": -1.594, "energy_above_hull_meV_per_atom": 0, "cohesive_energy_eV_per_atom": 4.63, "band_gap_eV": 1.38, "gap_is_direct": false, "least_direct_gap_eV": 1.46, "density_g_per_cm3": 7.27, "volume_Å3_per_atom": 13.42, "magnetic_order": "antiferromagnetic", "kind_of_order_is_decided_in_this_method": true, "net_moment_μB_per_formula_unit": 0.0, "formation_energy_with_spin_orbit_eV_per_atom": -1.512, "band_gap_with_spin_orbit_eV": 1.37, "dimensions_of_bonding": 3, "is_polar": false, "nearest_neighbours_Å": {"V–O": 1.69, "Cu–O": 1.91, "Bi–O": 2.24}, "neighbours": {"Bi1": "7 O (4 at 2.24 to 2.35 and 3 at 2.72 to 2.93 Å) [1 more O at 3.05 Å]", "Bi2": "7 O at 2.25 to 2.88 Å [1 more O at 3.13 Å]", "Cu1": "6 O (2 at 1.95, 2 at 1.96 and 2 at 2.65 Å) [CuO₄ square, angles 85 to 95°]", "Cu2": "4 O (2 at 1.91 and 2 at 1.93 Å) [CuO₄ square, angles 87 to 98°]", "V": "4 O (1 at 1.69, 2 at 1.71 and 1 at 1.73 Å) [VO₄ tetrahedron]", "O1": "1 V at 1.69 Å and 2 Cu at 1.91 and 2.65 Å", "O2": "1 V at 1.71 Å and 2 Bi at 2.67 and 2.72 Å", "O3 and O5": "2 Cu at 1.93 to 1.96 Å (103 to 116° apart) and 2 Bi at 2.24 to 2.49 Å", "O4": "4 Bi at 2.24 to 2.35 Å", "O6": "1 V at 1.73 Å and 3 Bi (1 at 2.46, 1 at 2.80 and 1 at 2.93 Å)", "O7": "1 V at 1.71 Å, 1 Cu at 1.91 Å (V–O–Cu 144°) and 1 Bi at 2.88 Å"}, "shortest_distances_of_other_pairs_Å": {"Cu–Cu": 3.04, "Bi–Cu": 3.22, "Cu–V": 3.28, "Bi–V": 3.43, "Bi–Bi": 3.65}, "lowest_mixture_of_other_formulas": [{"formula": "BiVO4", "space_group": "I4_1/a", "share_of_atoms": 0.522, "formation_energy_eV_per_atom": -2.116, "structure_is_from": "the Materials Project"}, {"formula": "Bi2CuO4", "space_group": "P4/ncc", "share_of_atoms": 0.304, "formation_energy_eV_per_atom": -1.162, "structure_is_from": "the Materials Project"}, {"formula": "CuO", "space_group": "C2/c", "share_of_atoms": 0.174, "formation_energy_eV_per_atom": -0.771, "structure_is_from": "the Materials Project"}], "energy_above_that_mixture_meV_per_atom": -3}, "measured": ["Measured at 293 K: a = 5.317 Å, b = 7.916 Å, c = 8.095 Å, α = 74.58°, β = 89.38° and γ = 70.39° (Deacon et al., Acta Crystallographica C, 1994; COD 2009934). The relaxed volume is 0.1% larger. In the measured cell, the relaxed fractional coordinates put every atom within 0.11 Å of its measured place.", "Measured: volume 13.40 Å³/atom (293 K, diffraction)."], "notes_on_the_results": {"notes": ["DFT reaches this structure both by itself and after a learned potential has taken the relaxation's first steps. No distortion of lower symmetry was looked for, except any that an order of spins or orbitals brings, so the crystal may be unstable against one.", "Through its 7 O, Bi1 shares a face with 1 Bi, edges with 4 Bi and 1 Cu, and corners with 2 Bi, 2 Cu and 3 V. Through its 7 O, Bi2 shares a face with 1 Bi, edges with 4 Bi, 1 Cu and 1 V, and corners with 3 Cu and 1 V. Through its 6 O, Cu1 shares edges with 2 Bi and 2 Cu, and corners with 4 Bi, 2 Cu (Cu–O–Cu 116°) and 2 V. Through its 4 O, Cu2 shares edges with 1 Bi and 1 Cu, and corners with 3 Bi, 1 Cu (Cu–O–Cu 116°) and 2 V. Through its 4 O, V shares an edge with 1 Bi, and corners with 4 Bi and 3 Cu.", "The formation energy is relative to rhombohedral Bi, fcc Cu, bcc V and O₂ molecules.", "By learned potentials' estimate, a mixture with Bi₃VO₇ (from OQMD, space group P-1), which is large and not calculated here, lies about 3 meV per atom below the lowest calculated mixture of competing phases. The estimate rests on a structure that a learned potential relaxed, and DFT didn't.", "The relaxed crystal is itself among the listed phases, one from the Materials Project, and the Materials Project or the COD lists a sample in its space group.", "Without a U, the gap in r²SCAN of a compound with moments on an open d shell can be several times too narrow."]}, "run_times": {"relaxation_and_ground_state": ["The learned potential PET-OMat, first guess at the structure, which DFT may not use (23 atoms): 12 s on 4 vCPUs (AMD EPYC).", "r²SCAN single point, 2 runs (23 atoms, 36 k-points, spin-polarised): 36 to 63 s each on 4 vCPUs (Intel Xeon Platinum 8488C).", "r²SCAN single point, 27 runs: from 9 s (23 atoms, 72 k-points, light settings) to 41 s (23 atoms, 128 k-points, spin-polarised) on 16 vCPUs, summing to 11 min.", "r²SCAN relaxation, 3 runs (spin-polarised): from 5 s (23 atoms, 36 k-points, 6 steps) to 7 s (23 atoms, 60 k-points, 11 steps) on one H100 GPU, summing to 18 s.", "r²SCAN single point with band energies, 4 runs (46 atoms, spin-polarised): from 32 s (12 k-points, bands at 14 k-points) to 1.9 min (64 k-points, bands at 94 k-points) on 16 vCPUs (AMD EPYC), summing to 4.7 min.", "r²SCAN+SOC single point with band energies (46 atoms, 12 k-points, bands at 14 k-points): 9.4 min on 16 vCPUs (AMD EPYC).", "Together these used 6.7 vCPU-hours and 18 s of an H100."]}}